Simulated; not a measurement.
{"formula": "SbSeI", "space_group": "Pnma", "property": "refractive index and optical absorption", "method": {"name": "r²SCAN+rVV10 by independent particles, moved to HSE06's gap, without excitons, local fields, phonons or spin–orbit coupling", "program": "dft", "known_error": "In our tests on 54 crystals with direct gaps over 1.2 eV, it missed the refractive index measured below the gap by 3% on average, while Abbe numbers were about a quarter too high, and absorption near the edge was often only half the measured."}, "notes": ["Local fields would lower the index and the absorption most for light polarised perpendicular to its chains. If p, d or f levels of Sb and I form a band edge, spin–orbit coupling mixes them, which can brighten a weak or forbidden transition, though not one that parity forbids, and can shrink the spread between polarisations.", "The onsets share the error of HSE06's gap. In our tests on 150 semiconductors to which it gave 1 to 4 eV, HSE06 missed the measured gap by 0.3 eV on average, and was up to about 1 eV too narrow in ionic ones.", "Coordinates of k are in the reciprocal axes of the conventional cell.", "The remaining notes are on the crystal's structure and ground state.", "The gap in r²SCAN+rVV10 is typically 20 to 30% too narrow, by our tests.", "With spin–orbit coupling a gap in r²SCAN+rVV10 is usually too narrow, so it needn't be nearer the real one than the gap without."], "caution": "Some of these results are doubtful; see the notes after them.", "values": {"refractive_index_at_long_wavelengths": 3.23, "electronic_permittivity": 10.4, "refractive_index_at_589_nm": 4.05, "refractive_index_at_589_nm_by_polarisation": {"along a": 3.43, "along b": 4.39, "along c": 4.25}, "birefringence_at_long_wavelengths": 0.565, "birefringence_at_589_nm": 0.963, "abbe_number": null, "onset_of_direct_absorption_at_1_per_μm_eV": 2.1, "onset_above_band_gap_eV": 0.11, "onset_of_direct_absorption_at_10_per_μm_eV": 2.37, "direct_absorption_at_589_nm_per_μm": 1.1, "efficiency_of_an_ideal_solar_cell_0.5_μm_thick_by_direct_absorption_percent": 19.5}, "structure": {"cell": {"a": 8.833, "b": 4.14, "c": 10.506}, "sites": [["Sb", "4c", 0.1151, 0.25, 0.1293], ["Se", "4c", 0.3355, 0.25, 0.4539], ["I", "4c", 0.0158, 0.25, 0.6744]], "relaxed_in": "r²SCAN+rVV10", "starting_structure": "a measured one from the Crystallography Open Database"}, "measured": ["The measured optical gap is 1.7 eV, from a Tauc plot for direct transitions, at an unstated temperature, by diffuse reflectance, on a powder, taken here to be of the form with space group Pnma (Dolcet Sadurni, thesis, 2026).", "A measured optical gap includes the effect of vibrations, which usually narrow it, by as much as 1 eV in the widest gaps. The exciton's binding lowers it too, and only some calculations include that. It can lie above a calculated one where the gap is indirect or forbidden, or where it is read from a Tauc plot, which depends on the kind of transition that is assumed."], "ground_state": {"method": "r²SCAN+rVV10", "program": "dft", "energy_above_hull_meV_per_atom": 0, "magnetic_order": "none"}, "notes_on_the_results": {"notes": ["Every transition is moved up by 0.38 eV, which makes the least direct gap 2.05 eV, as in HSE06. The band gap in HSE06 is 1.99 eV, and without phonons nothing is absorbed between the two.", "The transition across r²SCAN+rVV10's least direct gap, at a point near k = (0.27, 0, 0.36), is weak: its Kane energy 2|p|²/m is 0.54 eV, as a mean over polarisations (0.26 along a, 0.00 along b and 1.4 along c). The first transition at that point whose mean Kane energy is 1 eV or more lies 0.23 eV higher.", "Some polarisation reaches 1 per μm at 2.06 eV, and at 2.29 eV all of them do, a spread of 0.23 eV. By axis, it is first reached at 2.18 eV along a, 2.29 eV along b and 2.06 eV along c.", "Up to 9 eV, the mean ε₂, smoothed, has a peak of 20 at 4.0 eV.", "Light of 589 nm lies above the direct gap, so the index there is the real part of a complex one, which we haven't tested and which can change fast with the wavelength. The mean index rises by 0.6219 from 656 to 486 nm, for an Abbe number of 4.9, which doesn't count, since the crystal absorbs at or near those wavelengths.", "Sunlight (AM1.5G) offers 14.8 mA/cm² above the band gap of 1.99 eV, of which a film 500 nm thick on a mirror, with no reflection at its front, absorbs 12.6 by direct transitions. With only the radiative loss of a perfect absorber with that gap, a film's efficiency would be 19.5%.", "Spin–orbit coupling, which is left out, narrows the least direct gap by 0.19 eV, and may move the onsets by as much. The absorption at 589 nm could then be much stronger."]}, "run_times": {"this_property": ["HSE06 single point with band energies (12 atoms, 32 k-points, bands at 7 k-points): 34 s on 16 vCPUs (AMD EPYC).", "r²SCAN+rVV10 single point with independent-particle optics, 2 runs (12 atoms, 40 k-points): 39 s (1 k-point for the optics, 24 empty bands) and 9.0 min (67 empty bands) on 4 vCPUs (AMD EPYC).", "Together these used 48 vCPU-minutes."]}}